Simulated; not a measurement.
{"subject": "Segregation of F as an interstitial to the metastable form of the coincidence interface of C54 TiSi2(001) with N-terminated wurtzite AlN(000-1)", "series": ["Guests as interstitials at the metastable form of the coincidence interface of C54 TiSi2(001) with N-terminated wurtzite AlN(000-1), in which the guest changes", "F as an interstitial at the interfaces of TiSi2 (C54), in which the other material or the faces that meet changes"], "method": "Plane-wave PAW r²SCAN, at a cutoff of 570 eV, with no spin–orbit coupling, zero-point energy or entropy. The periodic cell has 153 sites and one guest for every 0.79 nm² of the interface, 9.5 Å from its images. Its size is fixed, and its second interface, whose atoms are held, is 14.9 Å away across the TiSi2. The learned potential PET-MAD proposed forms at the interface from 66 starts. r²SCAN relaxed 7 of those forms, mostly the likeliest to be lowest. The perfect crystal, in a cell of 96 sites, was searched likewise. The potential also started the guest on the host's sites, with that atom pushed into a hole or onto the face, and in further holes. Forms that DFT found lower from those are included. Throughout, the perfect crystal included, the guest is an added atom. It may prefer another sort of site, which isn't compared here. A guest beside a vacancy wasn't tried, and a large one may lie lower there. Nor was it tried on the sites of the AlN or inside that, where it may lie lower. Relaxations ran to 0.015 eV/Å, looser than the program's default, on 6 k-points with a Gaussian smearing of 0.25 eV. Each energy is a single point on 31 k-points, at a smearing of 0.15 eV, with a search for lower electronic states, extrapolated to no smearing. In those the program solves a few k-points and interpolates to the rest, which isn't its default, and the search's trials take a coarser mesh. The other cells' meshes are about as dense. The other methods are such single points on r²SCAN's lowest structures, scaled to their own volume of TiSi2: PBEsol (510 eV, lengths × 0.996) and RPBE (510 eV, lengths × 1.0114). Neighbours are an element's atoms up to 1.25 times as far as its nearest. A segregation energy is a form's energy less that of the guest's lowest form in the perfect crystal, so a negative one means that the interface binds it. Whether the guest would dissolve or precipitate isn't tested.", "known_errors": "In our tests on 6 cases at interfaces, twice the area moved the lowest segregation energy by 0.04 eV on average (8% of the mean size, and at most 0.11 eV), and the change in the work of separation by 0.07 eV on average (8% of the mean size, and at most 0.18 eV). Harder searches on other potentials found a form over 0.05 eV lower, in the bulk or at the interface, in none of 20 random cases, and on the faces in 4 of 20. None of those tests had a compound wire or SiO2. An added guest in a conducting compound has many forms. ", "lab_check": "Too few measurements could be compared to pass or fail our segregation energies at interfaces. Against the only one, a loosely measured enthalpy at Al's interface with Al₂O₃, r²SCAN bound the guest too weakly, by 57% of the measured size.", "clean_interface": {"method": "r²SCAN", "surface_cells_of_wire_and_partner": [4, 9], "angle_between_their_shortest_lattice_vectors_deg": 0.1, "wire_strain_percent": 0, "partner_principal_strains_percent": [2.5, 1.9], "wire_thickness_A": 14.9, "partner_thickness_A": 10.2, "wire_atoms_in_a_full_layer": 12, "wire_atoms_added_at_the_interface": -3, "wires_outer_layers": [{"atoms": 9, "spacing_from_the_partners_first_layer_A": 1.87}], "pairs_across_the_interface": {"Si-Al": {"shortest_A": 2.66, "within_2.78_A": {"pairs_per_nm2": 3.8, "mean_A": 2.71}}, "Si-N": {"shortest_A": 1.8, "within_2.18_A": {"pairs_per_nm2": 7.6, "mean_A": 1.87}}, "Ti-Al": {"shortest_A": 2.87, "within_3.37_A": {"pairs_per_nm2": 10.2, "mean_A": 3.08}}, "Ti-N": {"shortest_A": 2.07, "within_2.77_A": {"pairs_per_nm2": 3.8, "mean_A": 2.09}}}, "work_of_separation_J_m2": 3.41, "parted_face": "The faces keep the interface's own arrangement or number of atoms, so they aren't both perfect.", "work_of_adhesion_against_a_perfect_face_J_m2": 3.21, "work_of_parting_one_layer_within_the_wire_J_m2": 2.77, "found_by": "learned potentials' searches over translations and the number of the wire's formula units, with the lowest forms relaxed in r²SCAN. The orientation and termination were chosen, and the interface was kept sharp."}, "doubts": ["Some of these results are doubtful; see the notes after them."], "in_the_perfect_crystal": [{"form": "interstitial", "r²SCAN": {"nearest_site_of_the_clean_cell_A": 1.02, "guest_to_neighbours_A": {"Si": [1.73], "Ti": [1.97, 2.13]}, "guest_Voronoi_volume_A3": 11.0, "largest_move_of_the_host_A": 0.84, "guest_Bader_charge_e": -0.95, "guest_Hirshfeld_moment_muB": 0.0}, "PBEsol": {"guest_Hirshfeld_moment_muB": 0.0}, "RPBE": {"guest_Hirshfeld_moment_muB": 0.0}}, {"form": "interstitial", "r²SCAN": {"nearest_site_of_the_clean_cell_A": 1.15, "guest_to_neighbours_A": {"Si": [1.77, 2.12], "Ti": [2.27, 2.3]}, "guest_Voronoi_volume_A3": 11.3, "largest_move_of_the_host_A": 0.8, "guest_Bader_charge_e": -0.98, "guest_Hirshfeld_moment_muB": 0.0, "above_the_lowest_eV": 0.03}}], "at_the_interface": [{"form": "interstitial, 1.1 Å from the plane", "such_places_per_nm2": 1.27, "r²SCAN": {"nearest_site_of_the_clean_cell_A": 1.91, "guest_to_neighbours_A": {"Ti": [2.07, 2.1, 2.13], "Al": [2.52], "N": [2.59, 2.77, 3.03]}, "guest_Voronoi_volume_A3": 13.8, "largest_move_of_the_host_A": 1.54, "guest_Bader_charge_e": -0.84, "guest_Hirshfeld_moment_muB": 0.0, "segregation_energy_eV": -4.02}, "PBEsol": {"guest_Hirshfeld_moment_muB": 0.0}, "RPBE": {"guest_Hirshfeld_moment_muB": 0.0}}, {"form": "interstitial, 1.1 Å from the plane", "such_places_per_nm2": 1.27, "r²SCAN": {"nearest_site_of_the_clean_cell_A": 1.78, "guest_to_neighbours_A": {"Ti": [1.99, 2.09], "Al": [2.4], "Si": [2.45, 2.88, 2.96], "N": [2.63, 2.66, 2.9]}, "guest_Voronoi_volume_A3": 13.9, "largest_move_of_the_host_A": 0.68, "guest_Bader_charge_e": -0.83, "guest_Hirshfeld_moment_muB": 0.0, "segregation_energy_eV": -3.79}}, {"form": "interstitial, 1.1 Å from the plane", "such_places_per_nm2": 1.27, "r²SCAN": {"nearest_site_of_the_clean_cell_A": 1.92, "guest_to_neighbours_A": {"Ti": [2.03, 2.06, 2.12], "N": [2.52, 2.86, 3.11], "Si": [2.6, 2.91, 3.16]}, "guest_Voronoi_volume_A3": 12.9, "largest_move_of_the_host_A": 0.47, "guest_Bader_charge_e": -0.83, "guest_Hirshfeld_moment_muB": 0.0, "segregation_energy_eV": -3.6}}, {"form": "interstitial, 1.1 Å from the plane", "such_places_per_nm2": 1.27, "r²SCAN": {"nearest_site_of_the_clean_cell_A": 1.64, "guest_to_neighbours_A": {"Si": [1.8], "Ti": [2.05], "N": [2.44, 2.81]}, "guest_Voronoi_volume_A3": 15.0, "largest_move_of_the_host_A": 0.94, "guest_Bader_charge_e": -0.92, "guest_Hirshfeld_moment_muB": 0.0, "segregation_energy_eV": -2.87}}, {"form": "interstitial, 1.0 Å from the plane", "such_places_per_nm2": 1.27, "r²SCAN": {"nearest_site_of_the_clean_cell_A": 1.58, "guest_to_neighbours_A": {"Si": [1.82], "Ti": [2.08], "Al": [2.43], "N": [2.47, 2.68, 2.97]}, "guest_Voronoi_volume_A3": 14.3, "largest_move_of_the_host_A": 0.9, "guest_Bader_charge_e": -0.92, "guest_Hirshfeld_moment_muB": 0.0, "segregation_energy_eV": -2.82}}, {"form": "interstitial, 1.1 Å from the plane", "such_places_per_nm2": 1.27, "r²SCAN": {"nearest_site_of_the_clean_cell_A": 1.48, "guest_to_neighbours_A": {"Si": [1.76], "Ti": [2.09]}, "guest_Voronoi_volume_A3": 14.3, "largest_move_of_the_host_A": 0.58, "guest_Bader_charge_e": -0.92, "guest_Hirshfeld_moment_muB": 0.0, "segregation_energy_eV": -2.79}}], "lowest_form": {"segregation_energy_eV": {"r²SCAN": -4.02, "PBEsol": -3.99, "RPBE": -3.86}, "agreement": "The methods agree on the sign. In r²SCAN, PBEsol and RPBE the interface binds the guest. They span 0.16 eV, or 4% of the largest."}, "cohesion": {"method": "The cell is parted between its two materials by 13 Å of vacuum, with a dipole correction, and relaxed. The change in the work of separation is the guest's energy on the faces less that in its lowest form at the interface (Rice and Wang's measure), so a positive one strengthens it and a negative one embrittles it. This is ideal brittle parting, with no plasticity, and it matters only as far as the guest gathers there. r²SCAN relaxed 11 forms on the faces, all but one from the potential. The two materials stay joined at the cell's second interface.", "lab_check": "This sort missed its lab check, of the sign of a guest's effect on adhesion. With the guest in the lowest form that counted on either face, r²SCAN (in some cases r²SCAN+rVV10) had the right sign in 12 of 13 cases where it lowers a measured adhesion, and in 6 of 11 where it raises one (3 of 11 before we found values on oxides' faces unsound, and stopped counting them). With the guest kept on the wire's face those were 9 of 13 and 9 of 11. Most of the measurements are loose, and a bare face can be far more reactive than a real one.", "doubts": ["Some of these results are doubtful; see the notes after them."], "with_the_guest_on_the_face_of_the_wire": {"form": "added, 0.3 Å beyond the outermost plane of the face of TiSi2, with an atom of Si pushed out of its site", "r²SCAN": {"site_without_the_guest": {"neighbours": "2 Si at a mean 2.41 Å and 4 Ti at a mean 2.75 Å"}, "guest_to_the_pushed_atom_A": 3.87, "guest_off_that_site_A": 1.63, "guest_to_neighbours_A": {"Ti": [1.97, 2.04]}, "largest_move_of_the_host_but_for_the_pushed_atom_A": 0.94, "guest_Bader_charge_e": -0.76, "guest_Hirshfeld_moment_muB": 0.0, "change_in_work_function_eV": 0.08, "segregation_energy_eV": -4.86}, "PBEsol": {"guest_Hirshfeld_moment_muB": 0.0}, "RPBE": {"guest_Hirshfeld_moment_muB": 0.0}, "change_in_work_of_separation_eV_per_guest": {"r²SCAN": -0.84, "PBEsol": -1.06, "RPBE": -1.12}, "at_this_coverage": {"r²SCAN": {"J_m2": -0.17, "percent_of_the_clean_work": -5.0}}, "agreement": "The methods agree on the sign. In r²SCAN, PBEsol and RPBE it lowers the work of separation of the interface. They span 0.28 eV, or 25% of the largest."}, "with_the_guest_on_the_face_of_the_other_material": {"form": "added, on an atom of Al that has come out through the N layer of the face of AlN", "r²SCAN": {"guest_to_neighbours_A": {"Al": [1.67]}, "largest_move_of_the_host_A": 0.87, "guest_Bader_charge_e": -0.87, "guest_Hirshfeld_moment_muB": 0.05, "change_in_work_function_eV": 0.88, "segregation_energy_eV": -2.28}, "PBEsol": {"guest_Hirshfeld_moment_muB": 0.07}, "RPBE": {"guest_Hirshfeld_moment_muB": 0.06}, "change_in_work_of_separation_eV_per_guest": {"r²SCAN": 1.74, "PBEsol": 1.77, "RPBE": 1.27}, "at_this_coverage": {"r²SCAN": {"J_m2": 0.35, "percent_of_the_clean_work": 10.4}}, "agreement": "The methods agree on the sign. In r²SCAN, PBEsol and RPBE it raises the work of this parting, which isn't the easiest. They span 0.50 eV, or 28% of the largest."}, "notes_on_the_results": {"doubts": ["A form on the AlN that relaxed about 1.7 eV lower than the one given there isn't counted, since in it the guest has sunk into the other material, or displaced one of its atoms.", "In r²SCAN, PBEsol and RPBE, on the faces, the cell without the guest is magnetic, and the guest can change its moments.", "The clean TiSi2 parts more easily within itself, so this isn't where the joint would break, and its own atoms may also gain by staying on the other face.", "So its faces are metastable, and the value of a guest that disturbs them is unsure by up to about 0.4 eV."]}}, "structure": {"about": "The lowest form at the interface, relaxed in r²SCAN, in Å, from the guest outwards. The interface is normal to z.", "cell": [[9.515, 0.0, 0.0], [4.715, 8.265, 0.0], [0.858, 1.584, 25.104]], "atoms": "F 0.00 0.00 0.00; Ti -0.07 0.50 -2.01; Ti 2.05 0.45 0.03; Ti -2.08 0.46 -0.02; Al 0.12 -0.49 2.47; N -1.49 0.46 2.08; N 1.75 0.37 2.12; N 0.15 -2.39 1.86; Si 0.03 -2.26 -2.05; Si 0.90 2.99 0.15; Si 2.21 -0.88 -2.06; Si 0.01 -3.15 0.13; Si -2.51 -0.88 -2.05; Si 2.28 1.90 -2.00; Si -3.00 -2.00 0.18; Si -2.44 1.94 -1.97; Al -1.41 2.27 2.54; N 0.18 3.19 1.89; Si 3.29 -1.87 0.13; Si -0.21 3.30 -1.89; Al 1.75 2.21 2.58; Al -3.00 -0.47 2.63; Al 3.30 -0.50 2.65; Si 1.11 -0.19 -4.15; N -3.02 -2.32 2.01; Al -1.43 -3.26 2.58; N 0.16 -0.51 4.42; Al 1.78 -3.20 2.54; Ti 3.42 2.86 0.16; Si -1.35 1.14 -4.11; N 3.38 -2.31 1.95; Ti -1.27 -1.62 -4.11; Ti 2.26 -3.60 -1.78; Ti -2.45 -3.65 -1.80; Ti 1.02 2.55 -4.08; Ti 4.61 0.43 -1.94; Si 4.97 0.82 0.51; N 3.32 3.17 2.22; Al -1.40 0.43 4.99; N -1.41 2.30 4.46; Si 1.10 -3.03 -4.09; N 1.72 2.25 4.50; Al 1.73 0.41 5.03; N 4.90 0.45 2.28; N -3.00 -0.50 4.52; Si 3.44 1.18 -4.08; Si -3.65 -0.20 -4.10; Al 0.19 -2.30 5.05; Ti 3.51 -1.61 -4.05; Si -4.78 -2.41 -1.75; N 3.33 -0.51 4.53; N -1.40 -3.21 4.47; N 1.78 -3.20 4.44; Al 0.17 3.20 5.03; Si 4.64 3.19 -2.03; Al 4.91 2.32 2.70; Si -1.25 -4.34 -4.09; Al -4.58 -3.27 2.52; Si -3.68 -3.02 -4.04; Al -2.99 -2.33 5.04; Si -1.30 -0.21 -6.23; Si 1.03 1.16 -6.23; Ti 1.06 -1.60 -6.22; Al 3.36 -2.32 5.07; Si 6.09 3.01 0.29; Al 3.31 3.20 5.00; Ti -1.33 2.54 -6.20; N -1.38 0.44 6.90; Si -1.35 -3.01 -6.23; Al 4.92 0.43 5.04; N 4.94 2.29 4.57; Si 3.47 -0.22 -6.22; N -4.58 -3.24 4.43; N 1.76 0.43 6.96; N 0.21 -2.30 6.97; Si -3.73 1.13 -6.25; Ti -3.69 -1.61 -6.22; Ti 3.43 2.52 -6.23; Al 0.18 -0.47 7.54; N 6.51 3.23 2.09; Ti 5.84 2.53 -4.12; N 0.18 3.22 6.92; Si 1.12 -4.35 -6.23; N -2.98 -2.33 6.93; Al -1.40 2.29 7.42; Al 1.76 2.29 7.46; Al -2.98 -0.48 7.42; N 3.37 -2.31 6.98; Al 3.36 -0.47 7.54; Al -1.39 -3.23 7.48; N 3.33 3.22 6.90; Si -3.64 -4.33 -6.21; Si -0.17 -0.94 -8.35; Al 1.79 -3.23 7.56; Si -6.00 -4.28 -4.07; N 4.93 0.44 6.93; Si -0.12 1.84 -8.35; Ti 2.23 0.46 -8.34; Ti -2.52 0.43 -8.37; Al 6.53 3.23 5.03; Si 2.28 -2.27 -8.31; Si -2.47 -2.27 -8.38; Ti -0.12 -3.69 -8.33; Al 4.93 2.29 7.39; Si -6.09 -2.99 -6.20; Si 2.18 3.19 -8.35; Si -2.56 3.14 -8.31; Al -4.55 -3.23 7.52; N 0.19 -0.46 9.50; N -1.39 2.29 9.28; Si 4.65 1.80 -8.38; Si -4.94 -0.93 -8.37; N -2.97 -0.48 9.29; N 1.78 2.31 9.36; N -1.38 -3.23 9.38; N 6.53 3.23 6.92; Al -1.47 0.50 9.94; N 3.38 -0.45 9.49; Al 1.78 0.51 10.03; N 1.80 -3.24 9.51; Al 0.17 -2.32 10.05; Ti -4.89 -3.67 -8.34; Al 0.17 3.18 9.94; Ti -0.17 0.45 -10.50; Al -2.95 -2.27 9.95; Si -0.15 -2.30 -10.45; Si 2.20 -0.95 -10.45; N 4.94 2.30 9.27; Al -2.99 3.10 9.92; Si 2.25 1.84 -10.49; Al 3.40 -2.30 10.08; Al -4.47 0.52 9.92; Si -2.60 -0.95 -10.55; Al 3.38 3.19 9.90; Si -0.23 3.19 -10.46; N -4.54 -3.23 9.42; Si -2.51 1.84 -10.51; Ti 2.24 -3.69 -10.36; Ti -2.53 -3.69 -10.50; Ti 4.60 0.44 -10.60; Si -4.85 -2.29 -10.49; Si 4.55 3.18 -10.45; Ti -0.46 -0.08 12.48; Si -2.93 1.36 12.12; Si 1.86 1.19 12.52; Si -0.46 2.75 12.41; Si -0.35 -2.72 12.52; Si -2.95 -1.53 12.40; Si 1.08 -3.04 -12.45; Ti 4.21 -0.07 12.54; Ti 1.83 4.10 12.55; Si 4.05 2.73 12.41; Si -5.35 -2.74 12.55; Ti 6.59 4.13 12.53"}, "notes_on_the_results": {"doubts": ["The clean interface is only metastable. "]}, "run_times": ["relaxations with the learned potential PET-MAD, which propose the guest's sites, 4 runs (96 to 153 atoms): 245 to 576 s each on 16 vCPUs (AMD EPYC, Intel Xeon).", "r²SCAN relaxation, 25 runs (96 to 154 atoms): 132 to 2,723 s each on 8 vCPUs (AMD EPYC, Intel Xeon).", "r²SCAN single point, with a search for lower electronic states, in the DFT code, 3 runs (96 to 97 atoms): 451 to 560 s each on 8 vCPUs (AMD EPYC).", "PBEsol stresses of the perfect crystal, for its lattice, in the DFT code (6 atoms): 76 s on 16 vCPUs (AMD EPYC).", "PBEsol single point, with a search for lower electronic states, in the DFT code, 2 runs (96 to 97 atoms): 316 to 319 s each on 8 vCPUs (AMD EPYC).", "RPBE stresses of the perfect crystal, for its lattice, in the DFT code (6 atoms): 59 s on 16 vCPUs (AMD EPYC).", "RPBE single point, with a search for lower electronic states, in the DFT code, 2 runs (96 to 97 atoms): 223 to 255 s each on 8 vCPUs (AMD EPYC).", "r²SCAN single point, with a search for lower electronic states, in the DFT code (153 atoms): 1,256 s on 16 vCPUs (Intel Xeon).", "r²SCAN single point, with a search for lower electronic states, in the DFT code, 11 runs (153 to 154 atoms): 50 to 152 s each on one H100.", "PBEsol single point, with a search for lower electronic states, in the DFT code, 6 runs (153 to 154 atoms): 26 to 92 s each on one H100.", "RPBE single point, with a search for lower electronic states, in the DFT code, 6 runs (153 to 154 atoms): 23 to 80 s each on one H100.", "r²SCAN relaxation, 20 runs (153 to 154 atoms): 28 to 67 s each on one H100.", "r²SCAN relaxation (154 atoms): 1,656 s on 16 vCPUs (Intel Xeon)."]}